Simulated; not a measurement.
{"formula": "Sr3Ni2Cu2P4", "space_group": "P-3m1", "property": "optical response and colour of a metal", "method": {"name": "r²SCAN", "program": "dft", "known_error": "In our tests on 21 metals, its reflectance near 633 nm missed the measured one by 4 percentage points in the median, but by 19 to 28 in copper, TiN and AuAl₂, and in an earlier test by 38 in VN."}, "notes": ["The spectrum is that of independent particles, without local fields or spin–orbit coupling. The free electrons' damping isn't calculated, but taken as 0.1 eV. The transitions between bands are smeared by 0.1 eV, and their lifetimes, which would smooth peaks and dips, are left out.", "A reflectance is a flat surface's at normal incidence, and the colour is that of its mirror reflection in daylight. They and ε are means over polarisations. The film is free-standing and has that mean ε, and the sunlight is AM1.5G. The sphere is far smaller than the wavelength, and a value for a range is a mean over photon energy. The dip is the lowest clear local minimum from 390 to 750 nm, and its place is only rough.", "The lowest plasmon is taken as the first energy at which ε₁ rises through zero with an ε₂ under 2, or under 5 if that zero is sharp. The strongest peak of energy loss can lie far higher. Over 8 eV ε₁ often grazes zero, so the plasmon can be many eV wide, and another zero could have counted. Its energy hasn't been tested against measurement."], "values": {"unscreened_plasma_energy_of_free_electrons_eV": 3.14, "least_unscreened_plasma_energy_over_polarisations_eV": 0.16, "polarisation_of_plasmon_and_onset": "across c", "lowest_plasmon_eV": 14.77, "interband_onset_eV": null, "reflectance_percent": {"450 nm": 28, "550 nm": 37, "633 nm": 33, "650 nm": 35}, "permittivity_at_633_nm": {"ε1": 2.5, "ε2": 7.8}, "dip_in_reflectance": {"wavelength_nm": 480, "reflectance_percent": 26}, "interband_ε2": {"0.5 eV": 26, "0.75 eV": 11, "1 eV": 9.6, "1.25 eV": 6.5, "1.5 eV": 13, "2 eV": 7.8, "3 eV": 6.9, "5 eV": 6.7}, "colour_CIELAB": {"L*": 65, "a*": -2, "b*": 8, "C*": 9}, "sunlight_absorbed_by_an_opaque_piece_percent": 59, "daylight_through_a_10_nm_film_percent": 48, "width_of_hyperbolic_range_eV": 0.34, "absorption_of_a_small_sphere_in_water_um2_per_um3": {"400 to 700 nm": 18, "700 to 1350 nm": 9.1}, "mean_interband_ε2_from_800_to_2500_nm": 11}, "structure": {"cell": {"a": 3.963, "c": 15.524}, "sites": [["Sr", "1a", 0, 0, 0], ["Sr", "2c", 0, 0, 0.285], ["Ni", "2d", "1/3", "2/3", 0.4479], ["Cu", "2d", "1/3", "2/3", 0.8572], ["P", "2d", "1/3", "2/3", 0.1404], ["P", "2d", "1/3", "2/3", 0.5866]], "relaxed_in": "r²SCAN", "starting_structure": "a calculated one from the Alexandria database"}, "ground_state": {"method": "r²SCAN", "program": "dft", "energy_above_hull_meV_per_atom": 59, "magnetic_order": "none"}, "notes_on_the_results": {"notes": ["The free electrons' plasma energy is 3.14 eV (3.8 across c and 0.2 along c). The plasmon is given for light polarised across c, where the crystal conducts best. That polarisation's ε₁ first rises through zero at 1.15 eV, but with an ε₂ of 5.8 that is too damped to count as a plasmon. The lowest zero that is sharp, or has little loss, is the plasmon at 14.77 eV.", "Up to 8 eV, the mean ε₂ of the transitions between bands has local peaks of 27 at 0.5 eV, 16 at 1.6 eV and 7.7 at 3.6 eV. For light polarised across c, the ε₂ of the transitions between bands is already over 1 at 0.3 eV, the lowest energy that is looked at, so no onset is given. A clear window, in which it stays under 1 just above the plasmon, is looked for only where the plasmon lies under 5 eV.", "At 633 nm, depending on the polarisation, it reflects 35% across c and 29% along c, a contrast of 5 points by the unrounded values.", "Between 0.5 and 5 eV, a small sphere of it in water absorbs with its most prominent peak at 1.09 eV, where its cross-section for each volume is 16 μm² per μm³ and ε is −3.0 + 5.5i for the polarisation that absorbs most. By 5 eV that cross-section has risen further, to 51. The sphere's plasmon needs ε₁ near −3.5 and a small ε₂.", "From 0.54 eV to 0.88 eV the crystal is hyperbolic: ε₁ is negative for one polarisation and positive for another, and in both larger in size than ε₂. The loss matters least at 0.68 eV, where ε is −30 + 20i across c and 24 + 7.6i along c. Its lower end is set by the negative ε₁, and just beyond it ε is −44 + 45i across c. Its upper end is set by the positive ε₁, and just beyond it ε is 18 + 19i along c."]}, "run_times": {"this_property": ["r²SCAN single point with independent-particle optics (11 atoms, 363 k-points, 150 bands, k·p interpolation between the k-points): 2.1 min on 4 vCPUs (AMD EPYC)."]}}